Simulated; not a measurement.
{"formula": "LiSnI3", "space_group": "Cmc2_1", "property": "one free layer's structure and bands, and the energy to peel it off the crystal", "method": {"name": "r²SCAN+rVV10, with HSE06 for the gap that is marked so", "program": "dft", "known_error": "In our tests its exfoliation energies lay within the wide scatter of measurements for three crystals and 35% under the one measurement for a fourth, the gaps of 11 monolayers were on average a fifth narrower than tunnelling spectra give on a substrate (which itself narrows them), and the ionisation energies of three dichalcogenides were within 0.15 eV of the usual values on a substrate, so that with the narrow gaps their affinities came out 0.4 to 0.6 eV too large, while wide-gap BN's ionisation energy was 1.5 eV too small. Those tests were all without HSE06."}, "notes": ["X lies along the layer's a, and Y along its b.", "The layer's other figures leave out spin–orbit coupling.", "The shortest contact between the crystal's layers is I–I.", "The layer was relaxed with about 14 Å of vacuum between its images, keeping its symmetry, and wasn't tested for distortions or unstable vibrations. Its cell is converged to about 0.3% by its stress, with any steps made between relaxations in fixed cells.", "The space group and the ground state are the bulk crystal's, as are the sizes of the errors in the later notes, though their warnings about the method hold for the layer too.", "The remaining notes are on the crystal's structure and ground state.", "The gap of a halide in r²SCAN+rVV10 is typically 25 to 35% too narrow, by our tests.", "With spin–orbit coupling a gap in r²SCAN+rVV10 is usually too narrow, so it needn't be nearer the real one than the gap without."], "caution": "Some of these results are doubtful; see the notes after them.", "structure": {"free_layer": {"layer_group_in_its_standard_setting": "pm2_1n", "cell": {"a": 4.496, "b": 7.42, "gamma": 90.0}, "columns": ["element", "x", "y", "height_Å"], "atoms": [["Li", 0.5, 0.5364, -3.075], ["Li", 0.0, 0.0364, 3.075], ["Sn", 0.0, 0.9616, -2.154], ["Sn", 0.5, 0.4616, 2.154], ["I", 0.0, 0.6813, -4.301], ["I", 0.5, 0.1744, -3.668], ["I", 0.5, 0.7229, -0.646], ["I", 0.0, 0.2229, 0.646], ["I", 0.0, 0.6744, 3.668], ["I", 0.5, 0.1813, 4.301]], "relaxed_in": "r²SCAN+rVV10"}, "bulk_crystal": {"cell": {"a": 4.522, "b": 23.052, "c": 7.378}, "sites": [["Li", "4a", 0, 0.1125, 0], ["Sn", "4a", 0, 0.3425, 0.081], ["I", "4a", 0, 0.0931, 0.3661], ["I", "4a", 0, 0.2199, 0.8257], ["I", "4a", 0, 0.4389, 0.3531]], "relaxed_in": "r²SCAN+rVV10", "starting_structure": "a calculated one from the Alexandria database"}}, "values": {"exfoliation_energy_meV_per_Å2": 10.9, "exfoliation_energy_meV_per_atom": 36, "layer_band_gap_eV": 2.49, "layer_gap_is_direct": false, "layer_least_direct_gap_eV": 2.78, "layer_valence_top_at": "a point 0.4 of the way from Γ to X", "layer_conduction_bottom_at": "Γ", "layer_band_gap_hse06_eV": 2.84, "layer_band_gap_with_spin_orbit_eV": 2.31, "layer_ionisation_energy_eV": 6.04, "layer_electron_affinity_eV": 3.56, "layer_magnetic_order": "none", "layer_thickness_between_outermost_nuclei_Å": 8.6, "layer_strain_when_freed_percent": {"least": -0.6, "greatest": 0.6}, "layer_spacing_in_the_crystal_Å": 11.53, "shortest_contact_between_layers_Å": 4.21}, "ground_state": {"method": "r²SCAN+rVV10", "program": "dft", "energy_above_hull_meV_per_atom": 25, "magnetic_order": "none"}, "notes_on_the_results": {"notes": ["Where the edges lie is less sure than the gap, since other valleys may come close.", "In HSE06, by the DFT code, at the same positions and without spin–orbit coupling, the layer's gap is 2.84 eV, indirect by 0.30 eV. The crystal's gap in HSE06 is 2.79 eV.", "In the DFT code's r²SCAN+rVV10, the layer's gap is 2.31 eV with spin–orbit coupling and 2.49 eV without."]}, "run_times": {"this_property": ["r²SCAN+rVV10 single point, 11 runs (10 atoms): from 15 s to 37 s (both of those: 45 k-points) on 4 vCPUs (Intel Xeon), summing to 4.7 min.", "r²SCAN+rVV10 relaxation in a fixed cell, 4 runs (10 atoms, 15 k-points, cell with vacuum): from 25 s (5 steps) to 53 s (6 steps) on 4 vCPUs (Intel Xeon), summing to 2.6 min.", "r²SCAN+rVV10 single point with band energies, 4 runs (10 atoms, 15 k-points, cell with vacuum): from 13 s (bands at 58 k-points) to 36 s (bands at 30 k-points) on 16 vCPUs, summing to 93 s.", "r²SCAN+rVV10 single point with band energies, 2 runs (10 atoms, 15 k-points, bands at 13 k-points, cell with vacuum): 27 to 41 s each on 4 vCPUs (Intel Xeon).", "HSE06 single point with band energies (10 atoms, 15 k-points, bands at 2 k-points, cell with vacuum): 37 s on 32 vCPUs (Intel Xeon).", "HSE06 single point with band energies (10 atoms, 36 k-points, bands at 4 k-points): 53 s on 16 vCPUs (Intel Xeon).", "r²SCAN+rVV10+SOC single point with band energies, 2 runs (10 atoms, 15 k-points, cell with vacuum): 39 s (bands at 15 k-points) and 48 s (with a search for the band edges over many further k-points) on 16 vCPUs (Intel Xeon).", "Together these used 1.9 vCPU-hours."]}}